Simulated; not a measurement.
{"formula": "KZn2(HPO4)(PO4)", "space_group": "P-1", "property": "Bader charges", "method": {"name": "r²SCAN, with Bader's analysis of the density", "program": "our DFT code", "known_error": "In our tests on over 100 crystals, our DFT code's and VASP's mean charges of an element differed by 0.01 e in the median, and by about 0.3 e at most, in perchlorates, where our DFT code's match a calculation with all the electrons."}, "notes": ["Sites are numbered by element in the order of the structure's list, and are given only where an element's atoms differ by 0.05 e or more.", "A Bader charge is not an oxidation state: in a salt it's usually smaller, and in an alloy it also counts how the atoms share the space.", "Our own script averages the atoms' charges, and gives any maximum of the density on a bond between two like atoms of a non-metal or metalloid to those atoms.", "The remaining notes are on the crystal's structure and ground state.", "The gap in r²SCAN is typically 20 to 30% too narrow, by our tests."], "structure": {"cell": {"a": 5.2, "b": 8.848, "c": 9.453, "alpha": 97.1, "beta": 101.8, "gamma": 107.02}, "sites": [["K", "2i", 0.0939, 0.3026, 0.3201], ["Zn", "2i", 0.1858, 0.8868, 0.109], ["Zn", "2i", 0.2752, 0.3843, 0.7643], ["H", "2i", 0.4645, 0.9237, 0.606], ["P", "2i", 0.3514, 0.7503, 0.3961], ["P", "2i", 0.4126, 0.2452, 0.0532], ["O", "2i", 0.0871, 0.6073, 0.3299], ["O", "2i", 0.2134, 0.2332, 0.8991], ["O", "2i", 0.2451, 0.1129, 0.1211], ["O", "2i", 0.3142, 0.7758, 0.9657], ["O", "2i", 0.3471, 0.8095, 0.5606], ["O", "2i", 0.3599, 0.8921, 0.3161], ["O", "2i", 0.3913, 0.3006, 0.5967], ["O", "2i", 0.464, 0.4067, 0.1514]], "relaxed_in": "r²SCAN", "starting_structure": "a measured one from the Crystallography Open Database"}, "values": {"mean_charges_e": {"K": 0.9, "Zn": 1.41, "H": 0.66, "P": 3.88, "O": -1.52}, "charges_of_unlike_sites_e": {"O1": -1.53, "O2": -1.49, "O3": -1.53, "O4": -1.53, "O5": -1.48, "O6": -1.52, "O7": -1.53, "O8": -1.53}, "mean_basin_volumes_Å3": {"K": 20.4, "Zn": 11.0, "H": 1.4, "P": 2.8, "O": 17.2}}, "ground_state": {"method": "r²SCAN", "program": "our DFT code", "energy_above_hull_meV_per_atom": 0, "magnetic_order": "none"}, "notes_on_the_results": {"notes": ["The basins leave out 6% of the cell, where the density is under 0.001 electrons per bohr³."]}, "run_times": {"this_property": ["Our DFT code, r²SCAN single point with Bader charges (28 atoms, 112 k-points): 33 s on 16 vCPUs (AMD EPYC)."]}}